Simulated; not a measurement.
{"formula": "Rb2ZnPd3F12", "space_group": "C2/m", "property": "altermagnetism and spin splitting", "method": {"name": "r²SCAN", "program": "dft", "known_error": "Its classing of a given order agreed with a second analysis for all 137 antiferromagnets in our tests, so it is as sure as the calculated order and structure."}, "notes": ["These values belong to the calculated collinear order, which may well not be the real one, and another order would have others.", "The remaining notes are on the crystal's structure and ground state.", "Without a U, r²SCAN can turn an insulating oxide or halide with moments into a metal.", "r²SCAN can give a metal moments that are too large, or that the real one lacks, and can choose the wrong order."], "caution": "The crystal's structure or ground state is in some doubt; see the notes after the results.", "values": {"is_altermagnet": false, "largest_spin_moment_within_a_sphere_μB": 0.96}, "structure": {"cell": {"a": 12.749, "b": 7.453, "c": 7.452, "beta": 122.21}, "sites": [["Rb", "4i", 0.3473, 0, 0.6305], ["Zn", "2a", 0, 0, 0], ["Pd", "2c", 0, 0, 0.5], ["Pd", "4e", 0.25, 0.25, 0], ["F", "4i", 0.0618, 0, 0.3137], ["F", "4i", 0.326, 0, 0.0694], ["F", "8j", 0.1242, 0.1941, 0.0825], ["F", "8j", 0.1329, 0.1957, 0.6655]], "relaxed_in": "r²SCAN", "starting_structure": "a calculated one from the Alexandria database"}, "ground_state": {"method": "r²SCAN", "program": "dft", "energy_above_hull_meV_per_atom": 51, "magnetic_order": "antiferromagnetic", "kind_of_order_is_decided_in_this_method": false}, "notes_on_the_results": {"notes": ["In the calculated order, spins are parallel out to 3.73 Å, and opposed in all of the Pd1–Pd2 pairs at 3.85 Å. An element's sites are numbered as they come in the structure. The real crystal's pattern can be another.", "It isn't an altermagnet, since a translation takes one spin's atoms to the other's, which makes the two spins' bands the same at every k-point. None of the orders that were searched is one.", "The remaining notes are on the crystal's structure and ground state.", "The crystal's relaxation began in space group R-3m with 18 atoms in the primitive cell, and didn't keep that symmetry.", "The magnetic order is undecided, since the lowest states are too close to rank with confidence.", "Against the structure on which the magnetic orders were first compared, the lowest one's relaxation strains the crystal by up to 3.3% and shifts atoms by up to 0.12 Å."]}}